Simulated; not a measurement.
{"formula": "LaNpN2Te", "space_group": "Cmcm", "property": "effective masses", "method": {"name": "r²SCAN without spin–orbit coupling or phonons, as the bare bands' conductivity masses, averaged over each edge's carriers at 300 K", "program": "The DFT code and BoltzTraP2 26.3.1", "known_error": "We have no test on magnets or on f bands, whose masses depend strongly on the functional."}, "notes": ["A carrier's mass is the harmonic mean over directions.", "The distance to the next band is the least at one k-point, among the states within 0.1 eV of the edge.", "A density-of-states mass is that of one band with both spins which would hold as many carriers.", "The moments are held in their order, which a real crystal may have lost at 300 K. Another order, even of nearly the same energy, can halve or double a heavy mass.", "In reality an actinide's 5f bands are much changed by spin–orbit coupling and by correlation, which are left out, so the figures for any edge that is made of them are only a rough guide.", "Coordinates of k are in the reciprocal axes of the conventional cell.", "The remaining notes are on the crystal's structure and ground state.", "A partly filled 5f shell has several states in r²SCAN, and a calculation can end in one that is up to 0.1 eV per atom above the lowest, with another gap and another ranking of the magnetic orders.", "The ground state's moments on neptunium are the spins alone, without the orbital moments that spin–orbit coupling brings. The real moments on neptunium, and their order, may be quite different, or they may vanish.", "r²SCAN puts the filled 5f levels of neptunium too high and the empty ones too low, so the real gap may be much wider than r²SCAN's.", "r²SCAN can choose the wrong magnetic order, or give one to a crystal that really has none."], "caution": "Some of these results are doubtful; see the notes after them.", "structure": {"cell": {"a": 5.715, "b": 12.97, "c": 5.751}, "sites": [["La", "4c", 0, 0.1023, 0.25], ["Np", "4c", 0, 0.4274, 0.25], ["N", "8e", 0.2752, 0, 0], ["Te", "4c", 0, 0.7615, 0.25]], "relaxed_in": "r²SCAN", "starting_structure": "a calculated one from the Alexandria database"}, "values": {"electron_mass_mₑ": 2.6, "electron_masses_by_direction_mₑ": {"along c": 1.1, "along a": 4.1, "along b": 23}, "electron_density_of_states_mass_mₑ": 6.3, "effective_density_of_conduction_states_at_300_K_per_cm3": 4e+20, "conduction_bottom_at": "near k = (0.32, 0.78, 0.48)", "distance_to_the_next_conduction_band_of_its_spin_eV": 0.0, "distance_to_the_conduction_bottom_of_the_other_spin_eV": 0.88, "hole_mass_mₑ": 1.9, "hole_masses_by_direction_mₑ": {"along b": 1.5, "along c": 2.2, "along a": 2.4}, "hole_density_of_states_mass_mₑ": 3.0, "effective_density_of_valence_states_at_300_K_per_cm3": 1.3e+20, "valence_top_at": "near k = (0.23, 0.01, 0)", "distance_to_the_next_valence_band_of_its_spin_eV": 0.02, "distance_to_the_valence_top_of_the_other_spin_eV": 0.19}, "ground_state": {"method": "r²SCAN", "program": "dft", "energy_above_hull_meV_per_atom": 0, "magnetic_order": "ferromagnetic", "kind_of_order_is_decided_in_this_method": false}, "notes_on_the_results": {"notes": ["Two bands of one spin meet at the conduction bottom, to within 5 meV.", "HSE06 puts the valence top near k = (0.21, 0.01, 0.31), so the holes' masses may differ from these.", "The gap of these bands, 0.40 eV, is well under HSE06's, 1.02, so their edges may be other states than the real ones, or have other shapes.", "The remaining notes are on the crystal's structure and ground state.", "The magnetic order is undecided, since an order that lay near or below parallel spins in rougher runs has no final run on this structure.", "A distortion to a lower symmetry strains the crystal by up to 0.4% and shifts atoms by up to 0.01 Å, which is averaged out in the structure that is given."]}, "run_times": {"this_property": ["r²SCAN single point with band energies, 6 runs (10 atoms, 192 k-points, spin-polarised): from 3.1 min (bands at 77 k-points) to 4.8 min (bands at 320 k-points) on 16 vCPUs (Intel Xeon), summing to 23 min.", "BoltzTraP2, band interpolation and Boltzmann transport (10 atoms, 10 bands, 593 irreducible k-points): 7 s on 4 vCPUs (AMD EPYC).", "Together these used 6.0 vCPU-hours."]}}